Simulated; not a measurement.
{"formula": "Sr3MgGeN4", "space_group": "Pnna", "property": "effective masses", "method": {"name": "r²SCAN without spin–orbit coupling or phonons, as the bare bands' conductivity masses, averaged over each edge's carriers at 300 K", "program": "The DFT code and BoltzTraP2 26.3.1", "known_error": "In our tests against HSE06 with spin–orbit coupling, r²SCAN's mean masses were 8% off for the electrons of 12 semiconductors and 13% off for the holes of nine, which were mostly too light."}, "notes": ["A carrier's mass is the harmonic mean over directions.", "The distance to the next band is the least at one k-point, among the states within 0.1 eV of the edge.", "The remaining notes are on the crystal's structure and ground state.", "The gap in r²SCAN is typically 20 to 30% too narrow, by our tests."], "values": {"electron_mass_mₑ": 0.32, "electron_masses_by_direction_mₑ": {"along b": 0.29, "along c": 0.3, "along a": 0.36}, "electron_density_of_states_mass_mₑ": 0.31, "effective_density_of_conduction_states_at_300_K_per_cm3": 4.3e+18, "conduction_bottom_at": "Γ", "distance_to_the_next_conduction_band_eV": 0.93, "hole_mass_mₑ": 2.2, "hole_masses_by_direction_mₑ": {"along a": 2.0, "along b": 2.2, "along c": 2.6}, "hole_density_of_states_mass_mₑ": 2.1, "effective_density_of_valence_states_at_300_K_per_cm3": 7.4e+19, "valence_top_at": "Γ", "distance_to_the_next_valence_band_eV": 0.0}, "structure": {"cell": {"a": 5.94, "b": 10.328, "c": 9.613}, "sites": [["Sr", "4c", 0.25, 0, 0.0925], ["Sr", "8e", 0.1127, 0.1532, 0.4094], ["Mg", "4d", 0.6576, 0.25, 0.25], ["Ge", "4c", 0.25, 0, 0.7681], ["N", "8e", 0.0152, 0.0839, 0.6641], ["N", "8e", 0.1175, 0.6364, 0.6284]], "relaxed_in": "r²SCAN", "starting_structure": "a measured one from the Crystallography Open Database"}, "ground_state": {"method": "r²SCAN", "program": "dft", "energy_above_hull_meV_per_atom": 0, "magnetic_order": "none"}, "run_times": {"this_property": ["r²SCAN single point with band energies, 6 runs (36 atoms, 16 k-points): from 15 s (bands at 24 k-points) to 55 s (bands at 320 k-points) on 16 vCPUs (AMD EPYC), summing to 4.2 min.", "BoltzTraP2, band interpolation and Boltzmann transport (36 atoms, 9 bands, 371 irreducible k-points): 8 s on 4 vCPUs (AMD EPYC).", "Together these used 68 vCPU-minutes."]}}